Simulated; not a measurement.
{"formula": "MnPd5P", "space_group": "P4/mmm", "property": "relaxed structure and formation energy", "method": {"name": "r²SCAN", "program": "dft", "known_error": "On magnetic metals in our tests, it missed measured formation enthalpies by 0.08 eV per atom and volumes by 2% on average. Its competing phases and elements may have used one too. Put on one zero, their energies agreed within 0.13 meV per atom in nine of ten, but about one magnetic run in fifty ended in another state."}, "notes": ["A learned potential took the relaxation's first steps, and DFT finished it. No distortion of lower symmetry was looked for, except any that an order of spins or orbitals brings, so the crystal may be unstable against one.", "The hull is built from a list of measured and predicted phases of these elements, in the same method. Most of those were relaxed by a learned potential and then loosely by DFT, which in a few left the potential's cell as it was.", "In our tests the cohesive energies of 22 transition metals missed by 0.4 eV per atom on average, and a compound carries its elements' errors in proportion.", "The states at the Fermi level are averaged over about 0.1 eV.", "A label such as Pd1 counts that element's sites, in the structure's order.", "Our list of phases has no other structure of this formula, so none was compared.", "r²SCAN can give a metal moments that are too large, or that the real one lacks, and can choose the wrong order."], "structure": {"cell": {"a": 3.904, "c": 6.85}, "sites": [["Mn", "1a", 0, 0, 0], ["Pd", "1c", 0.5, 0.5, 0], ["Pd", "4i", 0, 0.5, 0.2937], ["P", "1d", 0.5, 0.5, 0.5]], "relaxed_in": "r²SCAN", "before_relaxation": {"source": "a calculated one, made by putting other elements into a structure from the Materials Project or the Crystallography Open Database and relaxing it with the learned potential PET-OMat", "space_group": "P4/mmm", "cell": {"a": 3.937, "c": 6.856}, "sites": [["Mn", "1a", 0, 0, 0], ["Pd", "1c", 0.5, 0.5, 0], ["Pd", "4i", 0, 0.5, 0.2926], ["P", "1d", 0.5, 0.5, 0.5]]}}, "values": {"formation_energy_eV_per_atom": -0.527, "energy_above_hull_meV_per_atom": 0, "cohesive_energy_eV_per_atom": 4.4, "band_gap_eV": 0.0, "states_at_fermi_level_per_eV_per_atom": 0.25, "unenhanced_sommerfeld_coefficient_mJ_per_K2_per_mol_of_atoms": 0.58, "density_g_per_cm3": 9.83, "volume_Å3_per_atom": 14.92, "magnetic_order": "ferromagnetic", "kind_of_order_is_decided_in_this_method": true, "net_moment_μB_per_formula_unit": 4.65, "dimensions_of_bonding": 3, "is_polar": false, "nearest_neighbours_Å": {"Pd–P": 2.41, "Mn–Pd": 2.76}, "neighbours": {"Mn": "12 Pd (4 at 2.76 and 8 at 2.80 Å) [cuboctahedron]", "Pd1": "4 Mn at 2.76 Å and 8 Pd at 2.80 Å [cuboctahedron]", "Pd2": "2 P at 2.41 Å (108° apart), 7 Pd (4 at 2.76, 2 at 2.80 and 1 at 2.83 Å) and 2 Mn at 2.80 Å", "P": "8 Pd at 2.41 Å [PPd₈ cube]"}, "shortest_distances_of_other_pairs_Å": {"Mn–Mn": 3.9}, "lowest_mixture_of_other_formulas": [{"formula": "Pd3P", "space_group": "Pnma", "share_of_atoms": 0.571, "formation_energy_eV_per_atom": -0.509, "structure_is_from": "the Materials Project"}, {"formula": "MnPd2", "space_group": "Pnma", "share_of_atoms": 0.429, "formation_energy_eV_per_atom": -0.454, "structure_is_from": "the Materials Project"}], "energy_above_that_mixture_meV_per_atom": -42}, "measured": ["Measured: saturation moment per atom 0.5714 μB (anti-CeCoIn5-type tetragonal, powder, 2 K, isothermal magnetization)."], "notes_on_the_results": {"notes": ["The formation energy is relative to antiferromagnetic δ-Mn (lower in r²SCAN than its usual form), fcc Pd (ferromagnetic in r²SCAN, unlike the real metal; the moments lower that metal by about 10 meV per Pd atom) and black P (measured enthalpies usually start from red P or else from white P, which lies higher).", "The relaxed crystal is itself among the listed phases, one from OQMD."]}, "run_times": {"relaxation_and_ground_state": ["r²SCAN single point, 10 runs (spin-polarised): from 8 s (7 atoms, 96 k-points) to 26 s (7 atoms, 968 k-points) on 4 vCPUs (AMD EPYC), summing to 3.0 min.", "r²SCAN single point, 5 runs (spin-polarised): from 13 s (14 atoms, 216 k-points, light settings) to 40 s (28 atoms, 242 k-points) on 16 vCPUs (AMD EPYC), summing to 1.7 min.", "r²SCAN relaxation, 4 runs (spin-polarised): from 11 s (7 atoms, 384 k-points, 6 steps) to 41 s (28 atoms, 242 k-points, 4 steps) on 16 vCPUs (AMD EPYC), summing to 83 s.", "r²SCAN single point with band energies (7 atoms, 968 k-points, bands at 205 k-points, spin-polarised): 17 s on 16 vCPUs (AMD EPYC).", "Together these used 66 vCPU-minutes."]}}